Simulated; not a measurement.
{"property": "capture of carriers at a defect's level", "host": "α-quartz SiO₂", "formula": "SiO2", "space_group": "P3_221", "defect": "Al on a site of Si next to an interstitial K", "symbol": "Al_Si–K_i", "level": "(-1/-2)", "series": ["Capture at the levels of Al_Si–K_i in α-quartz SiO₂", "Capture at the (-1/-2) level of Al_Si in α-quartz SiO₂, alone and with a neighbouring defect", "Capture at the (-1/-2) level of K_i in α-quartz SiO₂, alone and with a neighbouring defect"], "method": "Every value is calculated by DFT, and not measured, in our plane-wave PAW DFT code. Each is under its method's name: the screened hybrid HSE06; DD-r²SCAN, which is r²SCAN with a share of 1/ε∞ = 0.417 of unscreened exact exchange; the middle-range hybrid HISS; or plain r²SCAN, whose gap is too narrow. The cell has 144 sites, on r²SCAN's lattice, with one mean-value k-point and smooth cutoffs centred on 510 eV (HSE06 and HISS) and 540 eV (DD-r²SCAN and r²SCAN). Each charge's start came from a search of many sites, shapes and spins in r²SCAN and HSE06, on an earlier build. HSE06 relaxed those starts. To find two states that a downhill path joins, one charge's structure is then given the other charge and relaxed. Each method relaxed both states at those spins, and followed each along the line through the minima, with closed shells kept unpolarised. Lower electronic states were searched for at both minima's structures, and not at the other points. The points take a looser SCF tolerance than the default, which moved a test's energy by under 0.2 meV. Where the carrier leaves its orbital on the defect, the difference of the two curves is extended as a straight line. Levels have Kumagai and Oba's correction (Phys. Rev. B 89, 195205), and count from that method's own band edges. The ions beyond the cell are added, as a second vibration that a point charge displaces, to the relaxation energies, Huang–Rhys factors, light, barriers and cross-sections. Cross-sections follow Alkauskas, Yan and Van de Walle (Phys. Rev. B 90, 075202), on each method's anharmonic curves. All take HSE06's electron–phonon coupling with the bands within 26 meV of the edge, uncorrected for the cell's charge, and a point charge's Sommerfeld factor at HSE06's harmonic mean mass. That analysis is by our own code. There is no spin–orbit coupling, dispersion term, vibrational entropy or narrowing of the gap by vibrations.", "lab_check": {"result": "This kind missed most of the marks that were set before it was compared with measurements. Only its levels passed. The figures are HSE06's, mostly for Si, Ge and GaN, and no gate oxide or silicon nitride was checked.", "levels": "Passed in HSE06 and DD-r²SCAN, and missed in the other two. 55 of 57 were found, and missed by 0.13 eV on average (10% of the gap), and by up to 0.67. DD-r²SCAN's missed by 0.13, HISS's by 0.18 and r²SCAN's by 0.28. Differences within a host missed by 0.14 eV, which is 90% of their mean size, though those over 0.2 eV had the right sign in 93% of pairs. The only three in oxides (Ga₂O₃ and ZnO) were all about 0.4 eV too shallow (34 to 71% of their depth). HSE06's gaps of GaN and AlN are 8% too narrow, and the other hybrids' 5 to 16% too wide. Oxides' gaps may be further off.", "relaxation_energies": "Missed. 20 were too large by 0.17 eV on average (53% of the measured mean), as an offset and not a factor, and the other hybrids' were larger still. In GaN about 0.07 eV of that comes from how the measured ones are defined. Changes within a host were good to 28%, and those over 0.1 eV had the right sign in 96% of pairs. Ten phonon energies were 37% too low, largely as they leave out the ions beyond the cell.", "light": "Missed. All 16 energies were too low, by 0.45 eV on average (17%; DD-r²SCAN's missed by 12% and HISS's by 11%) and by up to 1.3 in ZnO, though changes over 0.2 eV within a host all had the right sign. Ten widths in GaN were within 11% on average, but their order was unreliable.", "cross_sections": "Missed badly. 30 of 44 got a value. The 16 that release under three times their relaxation energy were off by a median factor of 10, and by up to 10⁵. The other 14 were off by a median factor of about 6,000, and by up to 10¹⁰ or more, nearly all too low, as were all 7 at attractive centres.", "barriers": "Missed. The cross-sections' own had a value for only 11, which missed by 0.02 eV on average, or as much as their size. Of the 16 classical barriers on the curves, 8 were under 0.1 eV, and the rest were 0.12 to 2.3 eV. So a high barrier or a small cross-section here doesn't show that the real capture is slow."}, "known_error": "A random sample, of 69 levels of 25 defects, was repeated in HSE06 in a cell about twice as large, at one k-point. In gaps over 2 eV the levels moved by 0.3% of the gap on average, the relaxation energies by 1.5% of their mean and the barriers by 5% of theirs. In narrower gaps those were 1.3%, 7% and 27%, the last mostly in a few cases. Cross-sections typically moved under twofold, but at worst by over 10⁵ (in Ge). By the later, fuller set of those repeats, about one in nine distances between the minima, and one in seven Huang–Rhys factors, moved by 10% or more. Searching 26 crossings in all coordinates changed their barriers by about 20% of their mean, and lowered 5 by over 0.1 eV. In a small cell, VASP's HSE06 repeated 172 sums of the two relaxation energies to 0.3% of their mean in the wider gaps, and to 0.5% in the narrower. In one more it ended in another electronic state, and was 55% higher. A barrier that rests on an extended curve is rough. Searching 61 defects again, with three times the random moves, found a lower state at 7 of their 183 stable charges (4%).", "definitions": "Q is the mass-weighted distance along the straight line from the higher charge's minimum (x = 0) to the lower's (x = 1). A charge's relaxation energy is its energy at the other's structure above its own minimum. Its phonon energy is from the cell's curvature along Q about that minimum, and its Huang–Rhys factor counts the phonons in its relaxation. A barrier on the curves is the least classical energy at which the two states meet, with the carrier at its band's edge. Tunnelling or a crossing off the line can make a real activation energy far lower, and a repulsive centre's field adds to it. Marcus's is (released − λ)²/4λ, for the mean relaxation energy λ, where the two are within twofold. A capture is inverted if it releases more than the final charge's relaxation energy. Light's energies are vertical ones, between the level and that band's edge. They're given where they lie in the gap and both charges keep the carrier on the defect, and don't show that it glows. A width is at half height, for a Gaussian. It takes one vibration along the line for all those in the cell, and so is narrower than they would give wherever soft and stiff ones both take part. A cross-section is for direct capture by many phonons alone, into one final structure, and is the coefficient over √(3kT/m), with the density-of-states mass. It leaves out capture through excited or hydrogen-like states, other vibrations, Auger capture and light, so a real one can be far larger. The carrier is taken to be in its band, though many oxides trap holes by themselves. A host's atom between the sites, with an empty site beside it, has sometimes just swung aside by about 1 Å, with its bonds whole. A small v is a vacancy.", "notes_with_values_in_HSE06_unless_they_name_another_method": ["Some of these results are doubtful; see the notes after them."], "band_gap_eV": {"HSE06": 7.82, "DD-r²SCAN": 10.58, "HISS": 8.97, "r²SCAN": 6.61}, "level_above_valence_band_eV": {"HSE06": 5.89, "DD-r²SCAN": 7.88, "HISS": 6.76, "r²SCAN": 5.12}, "distance_between_the_minima_u½Å": {"HSE06": 6.11, "DD-r²SCAN": 6.31, "HISS": 6.4, "r²SCAN": 6.14}, "longest_move_of_an_atom_Å": {"HSE06": 0.44, "DD-r²SCAN": 0.45, "HISS": 0.46, "r²SCAN": 0.45}, "part_of_each_relaxation_energy_from_ions_beyond_the_cell_eV": 0.33, "states": [{"charge": -1, "net_spin_μB": 1, "structure_in_HSE06": "One Si lies between the sites, with 3 O at 1.58 to 1.64 Å. One K lies between the sites, with 7 O at 2.35 to 3.05 Å and 1 Al at 2.96 Å. One Al lies on a 4-fold site of Si, with 4 O at 1.70 to 1.75 Å. A 4-fold site of Si is empty, 1.45 Å from the Si, 1.99 Å from the K and 4.60 Å from the Al.", "relaxation_energy_eV": {"HSE06": 2.52, "DD-r²SCAN": 2.78, "HISS": 2.77, "r²SCAN": 2.42}, "phonon_energy_meV": {"HSE06": 23, "DD-r²SCAN": 24, "HISS": 23, "r²SCAN": 24}, "Huang_Rhys_factor": {"HSE06": 96.0, "DD-r²SCAN": 110.0, "HISS": 110.0, "r²SCAN": 91.0}}, {"charge": -2, "net_spin_μB": 0, "structure_in_HSE06": "One Si lies between the sites, with 3 O at 1.63 to 1.69 Å and 1 Si at 2.55 Å. One K lies between the sites, with 8 O at 2.36 to 3.21 Å and 1 Al at 3.02 Å. One Al lies on a 4-fold site of Si, with 4 O at 1.71 to 1.74 Å. A 4-fold site of Si is empty, 1.87 Å from the Si, 1.79 Å from the K and 4.54 Å from the Al.", "relaxation_energy_eV": {"HSE06": 1.97, "DD-r²SCAN": 2.07, "HISS": 2.11, "r²SCAN": 1.86}, "phonon_energy_meV": {"HSE06": 28, "DD-r²SCAN": 28, "HISS": 28, "r²SCAN": 28}, "Huang_Rhys_factor": {"HSE06": 61.0, "DD-r²SCAN": 65.0, "HISS": 65.0, "r²SCAN": 58.0}}], "electron_capture": {"reaction": "Al_Si–K_i(-1) + e⁻ → Al_Si–K_i(-2)", "centre": "repulsive", "energy_released_eV": {"HSE06": 1.93, "DD-r²SCAN": 2.7, "HISS": 2.21, "r²SCAN": 1.49}, "barrier_on_the_curves_eV": {"HSE06": 0.0, "HISS": 0.0, "r²SCAN": 0.04}, "Marcus's_barrier_eV": {"HSE06": 0.01, "DD-r²SCAN": 0.01, "HISS": 0.01, "r²SCAN": 0.05}, "emitted_light_eV": {"DD-r²SCAN": 0.63, "HISS": 0.1}, "absorbed_light_that_frees_the_carrier_eV": {"HSE06": 4.45, "DD-r²SCAN": 5.48, "HISS": 4.98, "r²SCAN": 3.9}, "doubts_on_the_cross_section": "A point charge overstates the repulsion of so heavy or weakly screened a carrier.", "direct_multiphonon_cross_section_at_300_K_cm²": {"HSE06": 1e-17, "DD-r²SCAN": 1.1e-18, "HISS": 1e-17, "r²SCAN": 3.8e-18}, "its_range_among_the_hybrids_in_decades": 1.0, "in_HSE06": {"coupling_eV_per_u½Å": 0.072, "coupling_taken_at": "Al_Si–K_i(-2)", "Sommerfeld_factor_at_300_K": 3.5e-05, "coefficient_at_300_K_cm³_per_s": 1.7e-10, "cross_section_cm²": {"150 K": 5e-19, "450 K": 3.8e-17}, "its_activation_energy_near_300_K_eV": 0.09}}, "hole_capture": {"reaction": "Al_Si–K_i(-2) + h⁺ → Al_Si–K_i(-1)", "centre": "attractive", "energy_released_eV": {"HSE06": 5.89, "DD-r²SCAN": 7.88, "HISS": 6.76, "r²SCAN": 5.12}, "barrier_rests_on_an_extended_curve_in": "HSE06, DD-r²SCAN and HISS", "barrier_on_the_curves_eV": {"HSE06": "2.3 to over 2.5, by where the extension begins", "DD-r²SCAN": "over 2.5", "HISS": "over 2.5", "r²SCAN": "not found, as too few points count"}, "Marcus's_barrier_eV": {"HSE06": 1.48, "DD-r²SCAN": "over 2.5", "HISS": 1.92, "r²SCAN": 1.04}, "emitted_light_eV": {"HSE06": 3.37, "DD-r²SCAN": 5.1, "HISS": 3.99, "r²SCAN": 2.7}, "its_width_at_0_K_eV": {"HSE06": 0.67, "DD-r²SCAN": 0.71, "HISS": 0.7, "r²SCAN": 0.62}, "absorbed_light_that_frees_the_carrier_eV": {"DD-r²SCAN": 9.95, "HISS": 8.87}, "doubts_on_the_cross_section": "An attractive centre often captures much faster through its hydrogen-like states.", "direct_multiphonon_cross_section_at_300_K_cm²": {"DD-r²SCAN": "under 1e-24", "HISS": "under 1e-24"}, "in_HSE06": {"coupling_eV_per_u½Å": 0.0077, "coupling_taken_at": "Al_Si–K_i(-1)", "Sommerfeld_factor_at_300_K": 130.0}}, "agreement_between_methods": {"the_level_lies": {"in the gap's upper half": "HSE06, DD-r²SCAN, HISS and r²SCAN"}, "the_lower_barrier_on_the_curves_is": {"the electron's": "DD-r²SCAN and HISS"}, "the_electron's_capture_is": {"not inverted": "HSE06 and r²SCAN", "inverted": "DD-r²SCAN and HISS"}, "the_hole's_capture_is": {"inverted": "HSE06, DD-r²SCAN, HISS and r²SCAN"}, "range_of_λ_among_the_hybrids_as_percent_of_its_mean": 8}, "atoms_in_HSE06": {"orbital_that_takes_the_carrier": "By Löwdin's projections at x = 0.5 and one k-point, which can make like atoms differ, it has 56% on Si1 (mostly p), 8% on Si2 (mostly p), 5% on O3 (mostly p) and 5% on O2 (mostly p), and 1% on the half of the atoms that is furthest from the defect.", "bonds_and_near_distances_that_change_most_Å_from_-1_to_-2": ["Si1–Si2 3.390 → 2.546", "O9–K1 2.848 → 3.008", "O7–K1 2.565 → 2.691", "Si2–O13 1.607 → 1.730", "O5–K1 3.294 → 3.208", "O6–K1 2.596 → 2.673"], "columns": "atom | place at x = 0, in Å from the defect's middle | move to x = 1, in Å | moments at x = 0 and 1, in μB | Bader charges likewise", "nearest_atoms": ["K1 | -0.80 0.64 0.07 | 0.17 -0.11 -0.17 | 0.00 0.00 | 0.84 0.85", "Al1 | -2.50 -1.39 1.39 | 0.06 0.02 0.00 | 0.00 0.00 | 2.59 2.59", "Si1 | 2.19 -0.03 -0.99 | 0.29 -0.22 -0.19 | 0.56 0.00 | 2.55 1.95", "O1 | 2.41 1.40 -1.64 | -0.05 -0.10 -0.05 | 0.06 0.00 | -1.68 -1.69", "O2 | 2.14 0.03 0.65 | 0.17 -0.09 -0.17 | 0.07 0.00 | -1.67 -1.68", "O3 | 0.72 -0.61 -1.45 | 0.20 -0.20 -0.07 | 0.07 0.00 | -1.68 -1.69", "O4 | -3.46 -2.04 2.63 | 0.01 -0.01 -0.05 | 0.00 0.00 | -1.68 -1.68", "O5 | -2.24 -2.32 -0.04 | 0.09 0.03 -0.01 | 0.00 0.00 | -1.68 -1.68", "O6 | -0.92 -1.04 2.04 | 0.04 0.02 0.02 | 0.00 0.00 | -1.68 -1.68", "O7 | -3.20 0.11 0.81 | 0.08 0.02 0.02 | 0.00 0.00 | -1.68 -1.68", "O8 | 0.44 2.62 -0.14 | -0.08 0.05 -0.08 | 0.00 0.00 | -1.61 -1.61", "O9 | -0.90 2.53 2.19 | 0.05 -0.07 0.00 | 0.00 0.00 | -1.68 -1.68", "O10 | 5.11 -0.27 -1.21 | 0.10 0.00 0.17 | 0.04 0.00 | -1.69 -1.69", "O11 | 3.98 -1.08 -3.48 | -0.04 -0.08 -0.18 | 0.03 0.00 | -1.69 -1.69", "Si2 | 4.97 -1.48 -2.27 | -0.40 0.14 0.14 | 0.04 0.00 | 3.35 3.18", "O12 | 4.46 -2.80 -1.51 | -0.08 -0.06 0.02 | 0.01 0.00 | -1.68 -1.69", "O13 | 6.41 -1.80 -2.91 | -0.28 0.13 0.09 | 0.00 0.00 | -1.68 -1.66"]}, "curves_in_HSE06": {"columns": "x | Q in u½Å | the cell's energy in eV above its own minimum, of Al_Si–K_i(-1) | of Al_Si–K_i(-2). Brackets mark a point that the curve leaves out, as one charge's electrons are changing their state there or before it, and a dash one that wasn't obtained.", "points": ["-0.95 | -5.79 | 2.611 | 5.566", "-0.71 | -4.34 | 1.414 | 4.202", "-0.48 | -2.92 | 0.616 | 3.147", "-0.25 | -1.51 | 0.158 | 2.327", "0.00 | 0.00 | 0.000 | 1.635", "0.25 | 1.53 | 0.146 | 1.060", "0.50 | 3.05 | 0.561 | 0.565", "0.75 | 4.58 | 1.230 | 0.174", "1.00 | 6.11 | 2.186 | 0.000", "1.24 | 7.56 | (3.327) | 0.241", "1.36 | 8.33 | (4.016) | 0.634", "1.51 | 9.24 | – | 1.446", "1.65 | 10.09 | – | 2.658"]}, "host_crystal": {"primitive_cell_Å": ["4.9192 0.0000 0.0000", "-2.4596 4.2602 0.0000", "0.0000 0.0000 5.4160"], "supercell_matrix": [[-2, 1, 0], [-2, -3, 0], [2, 1, 2]], "nearest_image_Å": 13, "means_over_directions_in_r²SCAN": {"optical_permittivity": 2.4, "static_permittivity": 4.5, "mean_longitudinal_optical_phonon_meV": 124}, "masses_of_one_band_and_valley_in_HSE06": {"electron": {"density_of_states": 0.49, "harmonic_mean": 0.49}, "hole": {"density_of_states": 4.2, "harmonic_mean": 3.0}}}, "notes_on_the_results": {"notes_with_values_in_HSE06_unless_they_name_another_method": ["Al_Si–K_i(-1) is never the lowest charge (a negative U), by at least 1.32 eV: 0 and -2 are equal at 7.21 eV from the valence band's edge.", "In HSE06 the range of the hole's barrier includes an extension from a point at which two orbitals seem to mix, which tends to be too high.", "In r²SCAN the carrier moves to other atoms on the way to the valence band, and the curves follow it. Its first orbital might give a lower barrier.", "A level that involves a strongly relaxed state can depend on the cell. "]}, "run_times": ["HSE06 relaxation and search for lower electronic states in our DFT code, 3 runs (145 atoms): 24 to 26 s each on one H100.", "HSE06 in our DFT code: both charges' relaxations, the points of both curves, and the searches for lower electronic states (145 atoms): 113 s on one H100.", "HSE06 relaxation of the perfect supercell, and band edges in the primitive cell, in our DFT code (144 atoms): 15 s on one H200.", "HSE06 electron–phonon couplings with the band edges in our DFT code (145 atoms): 104 s on one H100.", "DD-r²SCAN in our DFT code: both charges' relaxations, the points of both curves, and the searches for lower electronic states (145 atoms): 186 s on one H100.", "DD-r²SCAN relaxation of the perfect supercell, and band edges in the primitive cell, in our DFT code (144 atoms): 14 s on one H200.", "HISS in our DFT code: both charges' relaxations, the points of both curves, and the searches for lower electronic states (145 atoms): 181 s on one H100.", "HISS relaxation of the perfect supercell, and band edges in the primitive cell, in our DFT code (144 atoms): 24 s on one H200.", "r²SCAN in our DFT code: both charges' relaxations, the points of both curves, and the searches for lower electronic states (145 atoms): 469 s on 32 vCPUs (Intel Xeon 6975P-C).", "r²SCAN relaxation of the perfect supercell, and band edges in the primitive cell, in our DFT code (144 atoms): 10 s on 32 vCPUs (AMD EPYC)."]}